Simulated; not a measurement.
{"formula": "Ca8AuGa2", "space_group": "C2/m", "property": "Mössbauer parameters", "of": {"nucleus": "197Au"}, "method": {"name": "r²SCAN", "program": "dft", "known_error": "Those of linear gold(I) were 11 to 38% too small, and those of square-planar gold(III) up to 1.9 mm/s off, most of all where the measured one is near zero."}, "notes": ["Spin–orbit coupling is left out, which can move the gradients at and beside Au. In our tests it moved some heavy elements' by next to nothing, and Bi's in Bi₂Se₃ by over half.", "The line was fitted to shifts from −1.47 to +2.45 mm/s, so one outside that range may be further off."], "values": {"sites": {"Au": {"isomer_shift_mm_per_s": null, "quadrupole_splitting_mm_per_s": 1.18, "Vzz_1e21_V_per_m2": 10.7, "asymmetry": 0.47, "Vzz_axis": "along b"}}}, "structure": {"cell": {"a": 18.742, "b": 5.203, "c": 7.247, "beta": 107.98}, "sites": [["Ca", "4i", 0.0962, 0, 0.4412], ["Ca", "4i", 0.1648, 0, 0.9605], ["Ca", "4i", 0.2929, 0, 0.6888], ["Ca", "4i", 0.4687, 0, 0.2044], ["Au", "2a", 0, 0, 0], ["Ga", "4i", 0.317, 0, 0.2924]], "relaxed_in": "r²SCAN", "starting_structure": "a calculated one from the Alexandria database"}, "ground_state": {"method": "r²SCAN", "program": "dft", "energy_above_hull_meV_per_atom": 26, "magnetic_order": "none"}, "notes_on_the_results": {"notes": ["The parameters are for atoms at rest. Velocities are for the γ ray of 77.3 keV. The splitting has the sign of eQVzz, for the ground level's tabulated quadrupole moment Q of +547 mb (Stone, IAEA, INDC(NDS)-0833, 2021).", "At Au the isomer shift comes out as +6.10 mm/s.", "By Löwdin's projections in the DFT code, Au's d orbitals hold 9.66 electrons, and dxy + dx²−y² − (dxz + dyz)/2 − dz² is 0.00, with z along the axis of Vzz. These counts move charge from anions to cations, so they compare only between sites with like neighbours, and to about 0.03 electron. A positive imbalance makes Vzz more positive, but uneven p orbitals, which aren't counted, often outweigh it.", "The isomer shift is against a source in Pt, from the density at the nucleus by a straight line that is fitted to the measured shifts of 12 sites. It misses those by nearly a fifth of their range, so the shift isn't given as a value."]}, "run_times": {"this_property": ["r²SCAN single point with electric field gradients (11 atoms, 576 k-points): 2.5 min on 4 vCPUs (Intel Xeon).", "r²SCAN single point with electric field gradients on a coarser k-mesh as a check (11 atoms, 315 k-points): 77 s on 4 vCPUs (Intel Xeon).", "r²SCAN single point (11 atoms, 315 k-points): 18 s on 16 vCPUs (AMD EPYC).", "Together these used 20 vCPU-minutes."]}}